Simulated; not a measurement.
{"formula": "Sr2ZnWO6", "space_group": "P2_1/c", "property": "point defect", "of": {"defect": "interstitial H"}, "method": {"name": "HSE06 supercell at one k-point, with the atoms held where r²SCAN left them after a search in PBEsol, and corrected for its size", "program": "VASP 6.6.1, with our DFT code for the band gap and the permittivities, and pydefect 0.10.1 for the correction"}, "notes": ["Charges from +1 to −1 were calculated, in a supercell of 80 atoms whose images lie 11.2 Å apart. There, at one mean-value k-point, away from Γ, VASP relaxed eleven defect structures with PBEsol, and then, with r²SCAN, the best at each charge that the defect held. A relaxation stops, often at its first step in the second functional, once it is predicted to gain under 4 meV more in the first or 8 meV in the second, and that gain is counted. One that runs out of steps may have up to 50 meV left. The size correction (after Kumagai and Oba) uses a static permittivity of 25 to 32 by axis.", "Only its likeliest places were calculated, so a lower one may have been missed. Only the nearest neighbours are listed, so longer bonds may be left out.", "The remaining notes are on the crystal's structure and ground state.", "In a wide-gap oxide of Ti, V, Nb, Ta, Mo or W, the gap in r²SCAN is typically 0 to 15% below the measured edge of absorption, by our tests.", "With spin–orbit coupling a gap in r²SCAN is usually too narrow, so it needn't be nearer the real one than the gap without."], "caution": "Some of these results are doubtful; see the notes after them.", "structure": {"cell": {"a": 5.627, "b": 5.607, "c": 9.713, "beta": 125.35}, "sites": [["Sr", "4e", 0.2524, 0.017, 0.7495], ["Zn", "2a", 0, 0, 0], ["W", "2d", 0.5, 0, 0.5], ["O", "4e", 0.2077, 0.0063, 0.2609], ["O", "4e", 0.2666, 0.7173, 0.0273], ["O", "4e", 0.3125, 0.2373, 0.0279]], "relaxed_in": "r²SCAN", "starting_structure": "a measured one from the Crystallography Open Database"}, "values": {"host_band_gap_eV": 4.58, "stable_charges": [1, 0, -1], "transition_levels": [{"charges": "+1/0", "above_valence_band_eV": 3.85, "below_conduction_band_eV": 0.73}, {"charges": "0/-1", "above_valence_band_eV": 4.39, "below_conduction_band_eV": 0.2}]}, "ground_state": {"method": "r²SCAN", "program": "our DFT code", "energy_above_hull_meV_per_atom": 0, "magnetic_order": "none"}, "notes_on_the_results": {"notes": ["The perfect crystal gains by a distortion that a defect or a carrier set off in another calculation, so it is probably unstable at 0 K, and these numbers are for the undistorted form.", "VASP then ran HSE06 on four of the defect's structures and on the perfect cell, with the atoms held. Those are the states that were stable in r²SCAN or might become so, and the hybrid hasn't tested any other charge. The valence-band top is the perfect cell's highest level, moved by r²SCAN's step from its k-point to the true top, and the gap of 4.6 eV is HSE06's by our DFT code. These values leave out spin–orbit coupling, which narrows the ground state's gap by 0.10 eV.", "As the Fermi level rises through the gap, the defect's charge goes from +1 to 0, then −1. (+1/0) lies 3.85 eV above the valence-band top and 0.73 eV below the conduction-band bottom. (0/−1) lies 4.39 eV above the valence-band top and 0.20 eV below the conduction-band bottom.", "Counting from the valence-band top, the study from r²SCAN's energies, in the same gap, has (+1/0) at 3.66 eV; (0/−1) unsettled at 4.53 eV. That study's energy at a charge of 0 isn't plain r²SCAN's, whose self-interaction tends to spread a carrier. The trapped electron's energy is taken from its orbital, as calculated in the same structure without that carrier.", "At a charge of +1, it has 1 O at 0.97 Å. At a charge of 0, with one unpaired electron and 79% of the atoms' spin on one W, it has 1 O at 0.98 Å. At a charge of −1, it has 1 W at 1.69 Å, 2 O at 1.97 to 2.00 Å and 1 Sr at 2.18 Å.", "With self-interaction taken out, the study in r²SCAN traps an electron 0.92 eV from the conduction-band bottom, at a charge of 0. Methods can differ by half an eV or more on such a carrier, even on one structure.", "In the study in r²SCAN, the last electron at a charge of −1 is bound hardly more deeply, if at all, than one that traps itself in the perfect crystal, which gains 0.57 eV with its self-interaction avoided. So it may belong or pass to the host, and that charge may not be stable. In such a compound of W, HSE06's gap may be too wide as well as too narrow, and the levels' depths err with it."], "on_the_method": {"known_error": "This sort of defect wasn't checked systematically, but donors' levels deeper than 0.1 eV were 0.3 eV from measured ones on average, and anion vacancies' 0.5 eV."}}, "run_times": {"this_property": ["Our DFT code, r²SCAN single point (20 atoms, 36 k-points): 8 s on 4 vCPUs (AMD EPYC 9R45).", "Our DFT code, HSE06 single point with band energies (20 atoms, 24 k-points, bands at 6 k-points): 1.9 min on 16 vCPUs (AMD EPYC).", "Our DFT code, r²SCAN single point with band energies (20 atoms, 80 k-points, bands at 4 k-points): 14 s on 4 vCPUs (AMD EPYC).", "Our DFT code, r²SCAN DFPT Γ-point phonons, permittivity and Born charges with their ground state (20 atoms, 36 k-points, further k-points of its own for the field's response): 29 s on 16 vCPUs (AMD EPYC).", "pydefect, finite-size charge corrections, 20 runs: 2 to 4 s each on 4 vCPUs, summing to 45 s.", "Its runs, timed or not, include those on the perfect crystal, and the semilocal search for the defect's structures."]}}